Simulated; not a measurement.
{"formula": "CaMgSi2O6", "space_group": "C2/c", "property": "the elastic constants, and the bulk, shear and Young's moduli", "method": {"name": "small strains, starting from the crystal as relaxed in SCAN", "program": "VASP 6.6.1", "run_in": "SCAN", "as_run": ["VASP strained the relaxed crystal, in SCAN."], "by_quantity": ["bulk modulus: SCAN, Hill's mean"], "in_general": "The cell is strained slightly along each independent direction, its atoms are relaxed, and the elastic constants are read from the stresses, in the ground state's own method and magnetic order. The moduli are Hill's means for a dense polycrystal at 0 K. They say how a perfect crystal gives at first, and nothing of when it yields or breaks. Our DFT code, VASP or ABINIT gives the forces and stresses, and our own scripts fit the constants to them. Outside our DFT code they also relax the atoms, and they correct VASP's stress for its cutoff."}, "notes": ["VASP strained the relaxed crystal, in SCAN."], "structure": {"cell": {"a": 9.727, "b": 8.875, "c": 5.245, "beta": 106.02}, "sites": [["Ca", "4e", 0, 0.1996, 0.25], ["Mg", "4e", 0, 0.5911, 0.25], ["Si", "8f", 0.2136, 0.0936, 0.769], ["O", "8f", 0.1154, 0.4128, 0.1423], ["O", "8f", 0.1385, 0.2512, 0.6804], ["O", "8f", 0.1489, 0.017, 0.0018]], "relaxed_in": "SCAN", "starting_structure": "a measured one from the Crystallography Open Database"}, "values": {"bulk_modulus_in_GPa": 117, "shear_modulus_in_GPa": 74, "Young's_modulus_in_GPa": 183}, "notes_on_the_results": {"notes": ["Elastic constants in GPa (atoms relaxed under strains of about 1%, x along a and y in the plane of a and b): C₁₁ = 218, C₁₂ = 77.6, C₁₃ = 60.8, C₂₂ = 187, C₂₃ = 63.8, C₃₃ = 282, C₄₄ = 81.4, C₅₅ = 58.5, C₆₆ = 78.4, C₁₅ = 22.0, C₂₅ = 13.8, C₃₅ = 22.4, C₄₆ = 4.5.", "A polycrystal, by Hill's mean: bulk modulus 117 GPa, shear modulus 73.9 GPa, Young's modulus 183 GPa, Poisson's ratio 0.24."]}, "run_times": {"this_calculation": ["The learned potential PET-OMat, finite-difference Hessian to precondition DFT's relaxation, 9 runs (20 atoms): 10 to 12 s each on 4 vCPUs (AMD EPYC), summing to 1.7 min.", "VASP, SCAN relaxation in a fixed cell for the elastic constants, 9 runs (20 atoms, 90 k-points): from 3.6 min (3 steps) to 15 min (5 steps) on 16 vCPUs, summing to 72 min.", "Together these used 19 vCPU-hours."]}}